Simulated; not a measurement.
{"formula": "TlIF6", "space_group": "R-3m", "property": "electric field gradients and quadrupole couplings", "method": {"name": "r²SCAN", "program": "dft", "known_error": "In our tests on 74 crystals, 83 quadrupole couplings of various elements lay typically 10% from the measured ones, and within 25% four times in five, though small ones can be far off."}, "notes": ["The gradients are for atoms at rest. Vzz is the tensor's principal value of largest size. A coupling is the size of eQVzz/h, for the isotope's tabulated quadrupole moment Q (Stone, IAEA, INDC(NDS)-0833, 2021).", "Spin–orbit coupling is left out, which can move the gradients at and beside Tl and I. In our tests it moved some heavy elements' by next to nothing, and Bi's in Bi₂Se₃ by over half.", "We haven't compared a gradient at Tl with measurement, so the known error doesn't cover it.", "The remaining notes are on the crystal's structure and ground state.", "The gap of a halide in r²SCAN is typically 25 to 35% too narrow, by our tests.", "With spin–orbit coupling a gap in r²SCAN is usually too narrow, so it needn't be nearer the real one than the gap without."], "structure": {"cell": {"a": 7.87, "c": 7.913}, "sites": [["Tl", "3a", 0, 0, 0], ["I", "3b", 0, 0, 0.5], ["F", "18h", 0.1175, 0.8825, 0.6509]], "relaxed_in": "r²SCAN", "starting_structure": "a calculated one, made by putting other elements into a structure from the Materials Project or the Crystallography Open Database and relaxing it with the learned potential PET-OMat"}, "values": {"sites": {"Tl": {"Vzz_1e21_V_per_m2": 4.68, "asymmetry": 0.0}, "I": {"Vzz_1e21_V_per_m2": -0.32, "asymmetry": 0.0, "Vzz_axis": "along c", "isotope": "127I", "quadrupole_coupling_size_MHz": 5.29, "highest_NQR_line_MHz": 1.59}, "F": {"Vzz_1e21_V_per_m2": 13.3, "asymmetry": 0.12}}}, "ground_state": {"method": "r²SCAN", "program": "dft", "energy_above_hull_meV_per_atom": 61, "magnetic_order": "none"}, "notes_on_the_results": {"notes": ["By Löwdin's projections, I's p orbital along the axis of Vzz holds 0.75 electrons, and the two across it 0.75 each on average. These counts move charge from anions to cations, so they compare only between sites with like neighbours, and to about 0.03 electron. In our tests an imbalance of under 0.2 electron followed the gradient poorly."]}, "run_times": {"this_property": ["r²SCAN single point with electric field gradients (8 atoms, 7×7×7 k-mesh): 10 s on 4 vCPUs (Intel Xeon).", "r²SCAN single point (8 atoms, 7×7×7 k-mesh): 13 s on 4 vCPUs (Intel Xeon).", "Together these used 92 vCPU-seconds."]}}